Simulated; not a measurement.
{"formula": "Hf4PdN2", "space_group": "Cmcm", "property": "plasma frequency and Fermi velocity", "method": {"name": "r²SCAN", "program": "The DFT code and BoltzTraP2 26.3.1", "known_error": "In our tests on 28 metals, its plasma frequencies missed the measured ones by 13% in the median and were mostly too high, most of all in the magnets Fe and FeSn, at 1.7 and 2.6 times the measured."}, "notes": ["BoltzTraP2 interpolated the bands from 190 irreducible k-points. The sums over the Fermi surface are at 300 K, without spin–orbit coupling. The plasma frequency is Drude's, unscreened. All electrons are taken to have one mean free path λ, which isn't calculated. Correlations that make electrons heavier are left out."], "values": {"plasma_frequency_eV": 3.32, "rms_fermi_velocity_1e5_m_per_s": 3.74, "resistivity_times_mean_free_path_1e-16_ohm_m2": 17.7, "lowest_plasma_frequency_eV": 2.06, "highest_plasma_frequency_eV": 4.29, "resistivity_times_mean_free_path_along_best_axis_1e-16_ohm_m2": 11.0, "resistivity_times_mean_free_path_along_worst_axis_1e-16_ohm_m2": 40.5}, "structure": {"cell": {"a": 3.289, "b": 11.049, "c": 11.644}, "sites": [["Hf", "4a", 0, 0, 0], ["Hf", "4c", 0, 0.4227, 0.25], ["Hf", "8f", 0, 0.2632, 0.6078], ["Pd", "4c", 0, 0.1117, 0.25], ["N", "8f", 0, 0.3664, 0.0595]], "relaxed_in": "r²SCAN", "starting_structure": "a calculated one from the Alexandria database"}, "ground_state": {"method": "r²SCAN", "program": "dft", "energy_above_hull_meV_per_atom": 27, "magnetic_order": "none"}, "notes_on_the_results": {"notes": ["The plasma frequency is 4.29 eV along a, 3.22 along b and 2.06 along c, with a root mean square of 3.32. On their own k-mesh, these sums have 0.45 states per eV and atom at the Fermi level.", "The resistivity times λ is 11.0 × 10⁻¹⁶ Ω m² along a, 18.8 along b and 40.5 along c, with a harmonic mean of 17.7."]}, "run_times": {"this_property": ["r²SCAN single point with band energies, 3 runs (14 atoms, 240 k-points): from 13 s (bands at 90 k-points) to 94 s (bands at 320 k-points) on 16 vCPUs, summing to 2.1 min.", "BoltzTraP2, band interpolation and Boltzmann transport, 2 runs (14 atoms, 8 bands): 4 s (90 irreducible k-points) and 4 s (190 irreducible k-points) on 4 vCPUs (AMD EPYC).", "Together these used 34 vCPU-minutes."]}}